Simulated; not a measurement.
{"series": "Capture at the (-1/-2) level of Sc_Si in 4H-SiC, alone and with a neighbouring defect", "what_changes": "the neighbour", "about": "These values are gathered from the members' own records, and the series may have further members that aren't given here. A pair of members is compared in the methods that have both. The methods disagree on it if two put it in opposite orders, each by more than any stated margin, and it's otherwise too close to tell if one is within that margin. Signs are counted likewise. A percentage is null where the mean size is within the margin. Agreement between methods doesn't show that they're right.", "quantities": [{"quantity": "the level above the valence band, in eV", "methods_and_checks": ["DFT, in supercells of 120 to 224 sites, with the screened hybrid HSE06, r²SCAN with 1/ε∞ of exact exchange (DD-r²SCAN), the middle-range hybrid HISS and plain r²SCAN. Each has its own band edges and its own curves, along the line between the two charges' minima. A small v is a vacancy. HSE06's levels passed their lab check, missing 55 measured ones, mostly in Si, Ge and GaN, by 0.13 eV on average (10% of the gap), while HISS's and r²SCAN's failed it. HSE06's differences within a host missed by 0.14 eV, nearly their own mean size, its only three in oxides were about 0.4 eV too shallow, and no gate oxide or silicon nitride was checked."], "members": [{"member": "Sc_Si–v_C", "note": "It lies on the hexagonal site of C and the quasi-cubic site of Si. Its own record has further notes.", "DD-r²SCAN": 2.78, "HISS": 2.99, "r²SCAN": 2.28}, {"member": "B_C–Sc_Si", "note": "It lies on the quasi-cubic site of C and the quasi-cubic site of Si. Its own record has further notes.", "DD-r²SCAN": 2.57, "HISS": 2.76, "r²SCAN": 2.02}, {"member": "B_Si–Sc_Si", "note": "It lies on the hexagonal site of Si and the quasi-cubic site of Si. Its own record has further notes.", "DD-r²SCAN": 1.64, "HISS": 1.75, "r²SCAN": 1.16}, {"member": "Sc_Si–C_i", "note": "It lies on the quasi-cubic site of Si."}, {"member": "Sc_Si–F_i", "note": "It lies on the quasi-cubic site of Si. -1 is never the stable charge. Its own record has further notes.", "DD-r²SCAN": 1.42, "HISS": 1.52}, {"member": "Mg_Si–Sc_Si", "note": "It lies on the hexagonal site of Si and the quasi-cubic site of Si. Its own record has further notes.", "DD-r²SCAN": 1.18, "HISS": 1.28, "r²SCAN": 0.78}, {"member": "Al_Si–Sc_Si", "note": "It lies on the hexagonal site of Si and the quasi-cubic site of Si. Its own record has further notes.", "r²SCAN": 0.88}, {"member": "Cl_C–Sc_Si", "note": "It lies on the hexagonal site of C and the quasi-cubic site of Si. Its own record has further notes. It's outside the gap in r²SCAN.", "DD-r²SCAN": 3.21, "HISS": 3.42, "r²SCAN": 2.62}, {"member": "Sc_Si–Sc_Si", "note": "It lies on the quasi-cubic site of Si and the quasi-cubic site of Si. Its own record has further notes.", "DD-r²SCAN": 1.1, "HISS": 1.23, "r²SCAN": 0.64}, {"member": "Sc_Si–V_Si", "note": "It lies on the quasi-cubic site of Si and the quasi-cubic site of Si. Its own record has further notes.", "DD-r²SCAN": 2.78, "r²SCAN": 2.48}, {"member": "Ga_Si–Sc_Si", "note": "It lies on the hexagonal site of Si and the quasi-cubic site of Si. Its own record has further notes.", "DD-r²SCAN": 1.43, "HISS": 1.53, "r²SCAN": 0.98}]}, {"quantity": "the mean of the two charges' relaxation energies, in eV"}, {"quantity": "the classical barrier to capturing an electron, in eV, where the level is in the gap and the curves give one under 2.5", "methods_and_checks": ["DFT, in supercells of 120 to 224 sites, with the screened hybrid HSE06, r²SCAN with 1/ε∞ of exact exchange (DD-r²SCAN), the middle-range hybrid HISS and plain r²SCAN. Each has its own band edges and its own curves, along the line between the two charges' minima. A small v is a vacancy. These missed their lab check: half of 16 in HSE06 were 0.12 to 2.3 eV where the measured activation energy is under 0.09, so a high one doesn't show that the real capture is slow."], "members": [{"member": "Sc_Si–v_C", "note": "It lies on the hexagonal site of C and the quasi-cubic site of Si. Its own record has further notes."}, {"member": "B_C–Sc_Si", "note": "It lies on the quasi-cubic site of C and the quasi-cubic site of Si. Its own record has further notes."}, {"member": "B_Si–Sc_Si", "note": "It lies on the hexagonal site of Si and the quasi-cubic site of Si. Its own record has further notes."}, {"member": "Sc_Si–C_i", "note": "It lies on the quasi-cubic site of Si."}, {"member": "Sc_Si–F_i", "note": "It lies on the quasi-cubic site of Si. -1 is never the stable charge. Its own record has further notes."}, {"member": "Mg_Si–Sc_Si", "note": "It lies on the hexagonal site of Si and the quasi-cubic site of Si. Its own record has further notes. HSE06's, DD-r²SCAN's, HISS's and r²SCAN's rest on an extended curve."}, {"member": "Al_Si–Sc_Si", "note": "It lies on the hexagonal site of Si and the quasi-cubic site of Si. Its own record has further notes."}, {"member": "Cl_C–Sc_Si", "note": "It lies on the hexagonal site of C and the quasi-cubic site of Si. Its own record has further notes.", "DD-r²SCAN": 0.03, "HISS": 0.04}, {"member": "Sc_Si–Sc_Si", "note": "It lies on the quasi-cubic site of Si and the quasi-cubic site of Si. Its own record has further notes."}, {"member": "Sc_Si–V_Si", "note": "It lies on the quasi-cubic site of Si and the quasi-cubic site of Si. Its own record has further notes.", "DD-r²SCAN": 0.06, "r²SCAN": 0.04}, {"member": "Ga_Si–Sc_Si", "note": "It lies on the hexagonal site of Si and the quasi-cubic site of Si. Its own record has further notes."}]}, {"quantity": "the classical barrier to capturing a hole, in eV, where the level is in the gap and the curves give one under 2.5", "methods_and_checks": ["DFT, in supercells of 120 to 224 sites, with the screened hybrid HSE06, r²SCAN with 1/ε∞ of exact exchange (DD-r²SCAN), the middle-range hybrid HISS and plain r²SCAN. Each has its own band edges and its own curves, along the line between the two charges' minima. A small v is a vacancy. These missed their lab check: half of 16 in HSE06 were 0.12 to 2.3 eV where the measured activation energy is under 0.09, so a high one doesn't show that the real capture is slow."], "members": [{"member": "Sc_Si–v_C", "note": "It lies on the hexagonal site of C and the quasi-cubic site of Si. Its own record has further notes. HSE06's is not found, as too few points count."}, {"member": "B_C–Sc_Si", "note": "It lies on the quasi-cubic site of C and the quasi-cubic site of Si. Its own record has further notes. HSE06's is over 2.5. r²SCAN's rests on an extended curve."}, {"member": "B_Si–Sc_Si", "note": "It lies on the hexagonal site of Si and the quasi-cubic site of Si. Its own record has further notes. HSE06's, DD-r²SCAN's and HISS's rest on an extended curve."}, {"member": "Sc_Si–C_i", "note": "It lies on the quasi-cubic site of Si. HSE06's is over 2.5. r²SCAN's rests on an extended curve."}, {"member": "Sc_Si–F_i", "note": "It lies on the quasi-cubic site of Si. -1 is never the stable charge. Its own record has further notes. HSE06's is not found, as the level stops moving. HISS's rests on an extended curve. In HSE06 the carrier moves to other atoms on the way to the valence band, and the curves follow it."}, {"member": "Mg_Si–Sc_Si", "note": "It lies on the hexagonal site of Si and the quasi-cubic site of Si. Its own record has further notes. HSE06's, DD-r²SCAN's, HISS's and r²SCAN's rest on an extended curve."}, {"member": "Al_Si–Sc_Si", "note": "It lies on the hexagonal site of Si and the quasi-cubic site of Si. Its own record has further notes. HSE06's and DD-r²SCAN's rest on an extended curve."}, {"member": "Cl_C–Sc_Si", "note": "It lies on the hexagonal site of C and the quasi-cubic site of Si. Its own record has further notes. HSE06's is over 2.5."}, {"member": "Sc_Si–Sc_Si", "note": "It lies on the quasi-cubic site of Si and the quasi-cubic site of Si. Its own record has further notes. HSE06's, DD-r²SCAN's and HISS's rest on an extended curve."}, {"member": "Sc_Si–V_Si", "note": "It lies on the quasi-cubic site of Si and the quasi-cubic site of Si. Its own record has further notes. HSE06's is over 2.5."}, {"member": "Ga_Si–Sc_Si", "note": "It lies on the hexagonal site of Si and the quasi-cubic site of Si. Its own record has further notes. HSE06's is 0.6 to 0.9, by where the extension begins. HISS's and r²SCAN's rest on an extended curve."}]}]}